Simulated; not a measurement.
{"formula": "Ce2SiBr2", "space_group": "R-3m", "property": "orbital make-up of the electronic states", "method": {"name": "r²SCAN+rVV10, with Löwdin's projections of the states", "program": "our DFT code", "known_error": "In our tests on 61 crystals, our DFT code and VASP agreed within 0.05 eV on a centre and 1 point on a share nine times in ten, but another choice of orbitals often changes a share by 10 to 60% of itself, and typically moves a centre by 0.1 eV, or by 0.3 for an early metal's d and 0.7 for a metal's p."}, "notes": ["Our DFT code projects the states on free atoms' orbitals, made orthogonal by Löwdin's method, and our own script averages over energy, so counts and shares are approximate.", "The remaining notes are on the crystal's structure and ground state.", "r²SCAN leaves the 4f electron of trivalent Ce at the Fermi level, which can make an insulator a metal. A partly filled 4f shell has several states in r²SCAN, and a calculation can end in one that is up to 0.1 eV per atom above the lowest.", "Beside the open 4f shell of trivalent Ce, Eu or Yb, the gap in r²SCAN+rVV10 usually opens at the 4f levels, and was 4 to 8 times too narrow in our tests on five oxides.", "r²SCAN+rVV10 can choose the wrong magnetic order, or give one to a crystal that really has none."], "caution": "The crystal's structure or ground state is in some doubt; see the notes after the results.", "values": {"filled_shells": null, "shares_of_the_band_edges_percent": null}, "structure": {"cell": {"a": 4.322, "c": 29.783}, "sites": [["Ce", "6c", 0, 0, 0.3899], ["Si", "3a", 0, 0, 0], ["Br", "6c", 0, 0, 0.2174]], "relaxed_in": "r²SCAN+rVV10", "starting_structure": "a calculated one from the Open Quantum Materials Database"}, "ground_state": {"method": "r²SCAN+rVV10", "program": "our DFT code", "energy_above_hull_meV_per_atom": 11, "magnetic_order": "antiferromagnetic", "kind_of_order_is_decided_in_this_method": false}, "notes_on_the_results": {"notes": ["A run for this analysis departs from the ground state's: the energy differs by over 25 meV per atom, a moment differs by 1.94 μB and the gap between the same k-points is 0.00 eV in place of 0.11. So one of the two isn't converged, or they are in different states. For that reason its figures, which follow, don't count as the crystal's values. Filled states per atom, of the shells that this analysis covers, with their centre, and in brackets their mean energies around the 10% and the 90% mark: Ce 5d, 1.9 electrons at −2.73 eV (−7.43 to −0.64); Ce 4f, 1.5 electrons at −0.11 eV (−1.35 to 0.00); Si 3p, 3.1 electrons at −1.31 eV (−1.83 to −0.84); Br 4p, 5.3 electrons at −4.57 eV (−5.20 to −4.14). Energies are from the valence-band top, and states are counted down to −12 eV, or −17 for Ce 5d, Si 3p and Br 4p. A shell may have gaps between its marks, and a little weight in a distant band can pull either one far out. The d shell of Ce is wide enough to take in part of its neighbours' states, so its count can be too high.", "A run for this analysis departs from the ground state's: the energy differs by over 25 meV per atom, a moment differs by 1.94 μB and the gap between the same k-points is 0.00 eV in place of 0.11. So one of the two isn't converged, or they are in different states. For that reason its figures, which follow, don't count as the crystal's values. States within 0.3 eV of the valence-band top: 90% Ce 4f, 9% Ce 5d, 1% Si 3p and 1% Br 4p. The highest filled state itself is 98% Ce 4f, 1% Ce 5d and 1% Br 4p. The d shell of Ce is wide enough to take in part of its neighbours' states, so its share can be too high. States within 0.3 eV of the conduction-band bottom: 79% Ce 4f, 18% Ce 5d, 1% Br 4p and 1% Si 3p. The lowest empty state itself is 99% Ce 4f. The analysis covers only Ce 5d, Ce 4f, Si 3p and Br 4p, so any other shell, such as the s of Ce, counts among the other orbitals, however large its part.", "The remaining notes are on the crystal's structure and ground state.", "The magnetic order is undecided, since the states that were compared may fill their orbitals differently."]}, "run_times": {"this_property": ["Our DFT code, r²SCAN+rVV10 single point with density of states, 2 runs (10 atoms, 15×15×15 k-mesh for the density of states, spin-polarised): 2.9 min (8×8×8 k-mesh) and 4.2 min (11×11×11 k-mesh) on 16 vCPUs (Intel Xeon)."]}}